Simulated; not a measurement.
{"formula": "Mg2Sn", "space_group": "Fm-3m", "property": "relaxed structure and ground state", "method": {"name": "optB88-vdW", "program": "VASP 6.6.1", "in_general": "The crystal is relaxed with density functional theory in VASP, a plane-wave PAW code, using optB88-vdW, a nonlocal van der Waals functional, with spin. DFT starts from a learned potential's guess (PET-MAD or PET-OMat) where that lies near the starting structure, and from the starting structure too where the guess goes far. A few collinear magnetic orders are tried wherever a moment survives, and the relaxation keeps the starting symmetry unless such an order lowers it. All this is at 0 K, for perfectly ordered crystals, without zero-point energy, spin–orbit coupling or a Hubbard U. VASP gives the energies, forces and stresses, and our own optimiser moves the atoms and the cell, with the stress corrected for the finite cutoff."}, "values": {"volume_Å3_per_atom": 26.01, "density_g_per_cm3": 3.56, "formation_energy_eV_per_atom": -0.257, "band_gap_eV": 0.0, "magnetic_order": "none"}, "structure": {"cell": {"a": 6.783}, "sites": [["Mg", "8c", 0.25, 0.25, 0.25], ["Sn", "4a", 0, 0, 0]], "relaxed_in": "optB88-vdW", "starting_structure": "a measured one from the Crystallography Open Database", "before_relaxation": {"space_group": "Fm-3m", "cell": {"a": 6.759}, "sites": [["Mg", "8c", 0.25, 0.25, 0.25], ["Sn", "4a", 0, 0, 0]]}}, "measured": ["Measured at an unlisted temperature: a = 6.759 Å (Brauer and Tiesler, Zeitschrift für anorganische und allgemeine Chemie 262, 319, 1950; COD 1537878). The relaxed volume is 1.1% larger."], "notes_on_the_results": {"notes": ["Relaxed Mg₂Sn: space group Fm-3m, 3 atoms in the primitive cell, 26.01 Å³ per atom, 3.56 g/cm³", "Neighbours: Mg has 4 Sn at 2.94 Å and 6 Mg at 3.39 Å. Sn has 8 Mg at 2.94 Å [cube].", "Formation energy: −0.257 eV per atom, from hcp Mg (space group P6_3/mmc) and grey Sn (space group Fd-3m).", "Magnetism: no moments survive from a start with parallel spins.", "Band gap (optB88-vdW): none, as the valence and conduction bands overlap, by at least 0.13 eV. The density of states at the Fermi level, averaged over about 0.1 eV, is 0.06 per eV per atom."]}, "run_times": {"this_calculation": ["VASP, optB88-vdW single point (3 atoms, 4×4×4 k-mesh, spin-polarised, light settings): 20 s on 16 vCPUs (AMD EPYC).", "The learned potential PET-OMat, finite-difference Hessian to precondition DFT's relaxation, 2 runs (3 atoms): 7 to 8 s each on 4 vCPUs (AMD EPYC).", "VASP, optB88-vdW relaxation, 2 runs (3 atoms): 27 s (6×6×6 k-mesh, 2 steps) and 65 s (11×11×11 k-mesh, 3 steps) on 16 vCPUs.", "VASP, optB88-vdW single point with band energies (3 atoms, 8×8×8 k-mesh, bands at 259 k-points): 54 s on 16 vCPUs (AMD EPYC).", "Together these used 45 vCPU-minutes."]}}